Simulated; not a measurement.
{"formula": "Sc5Ga2Ge", "space_group": "I4/mcm", "property": "magnetic ground state among collinear orders", "method": {"name": "r²SCAN", "program": "dft", "known_error": "On metals with no moment on V to Ni or in an f shell in our tests, it told rightly whether a magnet has a net moment or is an antiferromagnet in 4 of 7, gave moments to 7 of 18 that have no magnetic order, and made weak magnets' moments several times too large. Its competing phases and elements may have used any of our builds. Put on one zero, their energies agreed within 0.13 meV per atom in nine of ten, but about one magnetic run in fifty ended in another state."}, "notes": ["The moments are spins alone, and a site's is that within a sphere whose radius is about 0.4 of its atom's shortest bond.", "A label such as Sc1 counts that element's sites, in the structure's order.", "The polarisation is averaged over about 0.1 eV."], "caution": "Some of these results are doubtful; see the notes after them.", "values": {"magnetic_order": "ferromagnetic", "kind_of_order_is_decided_in_this_method": false, "net_moment_μB_per_formula_unit": 0.81, "magnetisation_T": 0.057, "site_moments_μB": {"Sc1": 0.12, "Sc2": 0.09}, "spin_polarisation_at_fermi_level_percent": 35, "list_of_orders": [{"order": "parallel spins", "energy_meV_per_magnetic_atom": 0}, {"order": "no moments", "energy_meV_per_magnetic_atom": 1.3}]}, "structure": {"cell": {"a": 7.209, "c": 12.589}, "sites": [["Sc", "4c", 0, 0, 0], ["Sc", "16l", 0.1638, 0.6638, 0.1483], ["Ga", "8h", 0.3701, 0.8701, 0], ["Ge", "4a", 0, 0, 0.25]], "relaxed_in": "r²SCAN", "starting_structure": "a calculated one from the Alexandria database"}, "ground_state": {"method": "r²SCAN", "program": "dft", "energy_above_hull_meV_per_atom": 40}, "notes_on_the_results": {"notes": ["By their coarse meshes of k-points, the list's energies can be several meV off.", "The magnetic order is undecided, since the lowest states are too close to rank with confidence. One of them has no moments, and the values are for another. DFT often gives a metal weak moments that the real one lacks, so this one's may not be real.", "No state is clearly lower than this one, of those found from seven collinear starts. The list's distances and energies, per Sc, are from rougher runs with fewer k-points, on the structure relaxed from parallel spins. With the full k-points, and relaxed only where that promised a gain, the best other state lies 2.0 meV per Sc higher. One rougher run, whose opposed spins are slight within the atomic spheres, ended 0.8 meV per Sc above parallel spins, and isn't counted among the other states."]}}